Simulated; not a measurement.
{"formula": "Y2FePt4Ge3", "space_group": "P-4m2", "property": "plasma frequency and Fermi velocity", "method": {"name": "r²SCAN", "program": "The DFT code and BoltzTraP2 26.3.1", "known_error": "In our tests on 28 metals, its plasma frequencies missed the measured ones by 13% in the median and were mostly too high, most of all in the magnets Fe and FeSn, at 1.7 and 2.6 times the measured."}, "notes": ["BoltzTraP2 interpolated the bands from 162 irreducible k-points. The sums over the Fermi surface are at 300 K, without spin–orbit coupling. The plasma frequency is Drude's, unscreened. All electrons are taken to have one mean free path λ, which isn't calculated. Correlations that make electrons heavier are left out.", "These are the figures of the magnetic order that is given, and can change much with that order.", "The remaining notes are on the crystal's structure and ground state.", "r²SCAN puts the magnetic metals Cr, Fe and Co too low in energy beside many of their compounds, so one that has been made can seem unstable, most of all where that element is among its competing phases.", "r²SCAN can give a metal moments that are too large, or that the real one lacks, and can choose the wrong order."], "structure": {"cell": {"a": 4.191, "c": 10.318}, "sites": [["Y", "2g", 0, 0.5, 0.2462], ["Fe", "1a", 0, 0, 0], ["Pt", "1c", 0.5, 0.5, 0.5], ["Pt", "1d", 0, 0, 0.5], ["Pt", "2g", 0, 0.5, 0.8688], ["Ge", "1b", 0.5, 0.5, 0], ["Ge", "2g", 0, 0.5, 0.6366]], "relaxed_in": "r²SCAN", "starting_structure": "a calculated one from the Alexandria database"}, "values": {"plasma_frequency_eV": 3.46, "rms_fermi_velocity_1e5_m_per_s": 4.69, "resistivity_times_mean_free_path_1e-16_ohm_m2": 20.0, "lowest_plasma_frequency_eV": 0.86, "highest_plasma_frequency_eV": 4.2, "resistivity_times_mean_free_path_along_best_axis_1e-16_ohm_m2": 13.6, "resistivity_times_mean_free_path_along_worst_axis_1e-16_ohm_m2": 326}, "ground_state": {"method": "r²SCAN", "program": "dft", "energy_above_hull_meV_per_atom": 26, "magnetic_order": "antiferromagnetic"}, "notes_on_the_results": {"notes": ["The plasma frequency is 4.20 eV in the ab plane and 0.86 along c, with a root mean square of 3.46. On their own k-mesh, these sums have 0.38 states per eV and atom at the Fermi level.", "The resistivity times λ is 13.6 × 10⁻¹⁶ Ω m² in the ab plane and 326 along c, with a harmonic mean of 20.0."]}, "run_times": {"this_property": ["r²SCAN single point with band energies, 5 runs (20 atoms, 288 k-points, spin-polarised): from 64 s (bands at 40 k-points) to 4.3 min (bands at 320 k-points) on 16 vCPUs (AMD EPYC), summing to 12 min.", "BoltzTraP2, band interpolation and Boltzmann transport, 3 runs (20 atoms, 24 bands): from 5 s (77 irreducible k-points) to 6 s (162 irreducible k-points) on 4 vCPUs (AMD EPYC), summing to 17 s.", "Together these used 3.2 vCPU-hours."]}}